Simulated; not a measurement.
{"formula": "C9H18N2O4", "space_group": "P2_1", "property": "spin–orbit splittings at the band edges", "method": {"name": "r²SCAN with spin–orbit coupling", "program": "dft", "known_error": "In our tests on 11 semiconductors with no atom heavier than tellurium, r²SCAN's split-off energies were typically 5% under the measured ones (in Carrier and Wei, arXiv:cond-mat/0403409), while its gaps are usually too narrow, and its spin splittings have had only one test against measurement (Sakano et al., arXiv:1205.3005)."}, "notes": ["The bands, and so the gap, were made self-consistent with spin–orbit coupling, with no atom moved.", "Coordinates of k are in the reciprocal axes of the conventional cell.", "The remaining notes are on the crystal's structure and ground state.", "In a crystal of molecules, the gap in r²SCAN+rVV10 was typically 35 to 45% narrower than by G₀W₀ in our tests."], "caution": "The crystal's structure or ground state is in some doubt; see the notes after the results.", "structure": {"cell": {"a": 5.348, "b": 6.16, "c": 17.328, "beta": 96.28}, "sites": [["C", "2a", 0.0269, -0.0044, 0.2445], ["C", "2a", 0.0814, 0.6818, 0.8071], ["C", "2a", 0.0611, 0.5, 0.9366], ["C", "2a", 0.1214, 0.2002, 0.6813], ["C", "2a", 0.2033, 0.0903, 0.3122], ["C", "2a", 0.2308, 0.6107, 0.8832], ["C", "2a", 0.2708, 0.2768, 0.5542], ["C", "2a", 0.3206, 0.1417, 0.6287], ["C", "2a", 0.3614, 0.8078, 0.9228], ["H", "2a", -0.0146, 0.346, 0.913], ["H", "2a", 0.0981, 0.1049, 0.0542], ["H", "2a", 0.0748, 0.2858, 0.1801], ["H", "2a", 0.0717, 0.2602, 0.5316], ["H", "2a", 0.1413, 0.8886, 0.2123], ["H", "2a", 0.1131, 0.8578, 0.6088], ["H", "2a", 0.2017, 0.7805, 0.7738], ["H", "2a", 0.1636, 0.4661, 0.9933], ["H", "2a", 0.224, 0.9326, 0.9337], ["H", "2a", 0.3064, 0.4474, 0.5686], ["H", "2a", 0.3383, 0.455, 0.7222], ["H", "2a", 0.3175, 0.1661, 0.4507], ["H", "2a", 0.3764, 0.4953, 0.8698], ["H", "2a", 0.3601, 0.882, 0.5547], ["H", "2a", 0.4113, 0.8094, 0.6474], ["H", "2a", 0.4946, 0.8797, 0.8866], ["H", "2a", 0.4635, 0.7635, 0.9787], ["H", "2a", 0.5124, 0.1698, 0.6554], ["O", "2a", 0.0796, 0.6008, 0.3239], ["O", "2a", 0.1225, 0.1106, 0.3771], ["O", "2a", 0.4187, 0.145, 0.2959], ["O", "2a", 0.4277, 0.2033, 0.4994], ["N", "2a", 0.1751, 0.3723, 0.7274], ["N", "2a", 0.2964, 0.9093, 0.6082]], "relaxed_in": "r²SCAN+rVV10", "starting_structure": "a measured one from the Crystallography Open Database"}, "values": {"r²SCAN_gap_without_the_coupling_eV": 5.02, "r²SCAN_gap_with_the_coupling_eV": 5.02, "valence_top_at": "near k = (0, 0.5, 0.46)", "conduction_bottom_at": "zone-boundary point k = (0.5, 0, −0.5)", "valence_spin_splitting_meV": 0, "conduction_spin_splitting_meV": 0, "conduction_spin_splitting_coefficient_α_eV_Å": "under 0.05"}, "ground_state": {"method": "r²SCAN+rVV10", "program": "dft", "energy_above_hull_meV_per_atom": 107, "magnetic_order": "none"}, "notes_on_the_results": {"notes": ["Without the coupling, neither edge is a threefold level that lies clear of the other bands, so no split-off energy is given.", "Spins at the valence edge: the band's two branches lie within 1 meV of each other. At the zone-boundary point k = (0, 0.5, 0.5) the level is fourfold, or nearly, so no one linear coefficient describes it.", "Spins at the conduction edge: the band's two branches lie within 1 meV of each other. Near the zone-boundary point k = (0.5, 0, −0.5) they have no splitting that is linear in k, or one with a coefficient under 0.05 eV Å.", "The remaining notes are on the crystal's structure and ground state.", "The crystal's relaxation moved far from the starting structure.", "Its volume ends 7% smaller than in the measured structure from which it began. The calculation leaves out thermal and zero-point expansion."]}, "run_times": {"this_property": ["r²SCAN single point, 2 runs (66 atoms): 15 s (18 k-points) and 32 s (70 k-points) on 16 vCPUs (Intel Xeon).", "r²SCAN single point with band energies, 3 runs (66 atoms, 18 k-points): from 13 s (bands at 15 k-points) to 44 s (bands at 58 k-points) on 16 vCPUs (Intel Xeon), summing to 93 s.", "r²SCAN+SOC single point with band energies (66 atoms, 18 k-points, with a search for the band edges over many further k-points): 3.6 min on 16 vCPUs (Intel Xeon).", "Together these used 96 vCPU-minutes."]}}